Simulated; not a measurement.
{"formula": "TiMoGaC", "space_group": "P-6m2", "property": "electric field gradients and quadrupole couplings", "method": {"name": "r²SCAN", "program": "dft", "known_error": "In our tests on 74 crystals, 83 quadrupole couplings of various elements lay typically 10% from the measured ones, and within 25% four times in five, though small ones can be far off."}, "notes": ["The gradients are for atoms at rest. Vzz is the tensor's principal value of largest size. A coupling is the size of eQVzz/h, for the isotope's tabulated quadrupole moment Q (Stone, IAEA, INDC(NDS)-0833, 2021). A site's number counts its element's sites in the structure's order."], "caution": "Some of these results are doubtful; see the notes after them.", "structure": {"cell": {"a": 3.046, "c": 13.199}, "sites": [["Ti", "2g", 0, 0, 0.3361], ["Mo", "2h", "1/3", "2/3", 0.1604], ["Ga", "1a", 0, 0, 0], ["Ga", "1d", "1/3", "2/3", 0.5], ["C", "2i", "2/3", "1/3", 0.2506]], "relaxed_in": "r²SCAN", "starting_structure": "a calculated one from the Open Quantum Materials Database"}, "values": {"sites": {"Ti": {"Vzz_1e21_V_per_m2": 1.8, "asymmetry": 0.0, "isotope": "49Ti", "quadrupole_coupling_size_MHz": 10.7, "highest_NQR_line_MHz": 2.3}, "Mo": {"Vzz_1e21_V_per_m2": 1.04, "asymmetry": 0.0, "isotope": "95Mo", "quadrupole_coupling_size_MHz": 0.551, "highest_NQR_line_MHz": 0.165}, "Ga1": {"Vzz_1e21_V_per_m2": -13.9, "asymmetry": 0.0, "Vzz_axis": "along c", "isotope": "69Ga", "quadrupole_coupling_size_MHz": 57.6, "highest_NQR_line_MHz": 28.8}, "Ga2": {"Vzz_1e21_V_per_m2": -14.1, "asymmetry": 0.0, "Vzz_axis": "along c", "isotope": "69Ga", "quadrupole_coupling_size_MHz": 58.3, "highest_NQR_line_MHz": 29.1}, "C": {"Vzz_1e21_V_per_m2": -0.2, "asymmetry": 0.0}}}, "ground_state": {"method": "r²SCAN", "program": "dft", "energy_above_hull_meV_per_atom": 31, "magnetic_order": "none"}, "notes_on_the_results": {"notes": ["By Löwdin's projections, Ga1's p orbital along the axis of Vzz holds 0.97 electrons, and the two across it 0.63 each on average; Ga2's p orbital along the axis of Vzz holds 1.05 electrons, and the two across it 0.67 each on average. These counts move charge from anions to cations, so they compare only between sites with like neighbours, and to about 0.03 electron. In our tests such counts followed large changes of a gradient, but not always those of about 10%.", "At Ti, Mo and C, a coarser mesh of k-points may change the gradient by up to a quarter, or by 0.04 × 10²¹ V/m² where it is small."]}, "run_times": {"this_property": ["r²SCAN single point with electric field gradients (8 atoms, 5,103 k-points): 20 s on 16 vCPUs (AMD EPYC).", "r²SCAN single point with electric field gradients (8 atoms, 2,205 k-points): 35 s on 4 vCPUs (AMD EPYC).", "r²SCAN single point (8 atoms, 1,024 k-points): 20 s on 4 vCPUs (AMD EPYC).", "Together these used 9.0 vCPU-minutes."]}}